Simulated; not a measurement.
{"material": "amorphous Ta₅₈Y₃₁Hf₁₁ oxide", "family": "amorphous high-κ oxides", "design": {"base": "Ta", "second": "Hf", "second_percent": 11, "third": "Y", "third_percent": 31, "fourth": null, "fourth_percent": 0, "nitrogen": 0}, "nominal_atomic_percent": {"Hf": 3.51, "O": 68.1, "Ta": 18.5, "Y": 9.89}, "method": "One cell of this glass, which learned potentials quenched from the melt and DFT then relaxed. One cell's values scatter about the glass's. Springs kept the hot anions from pairing. So fast a quench leaves more disorder than a real glass has, and the composition may really crystallise or unmix. VASP then calculated the cells in r²SCAN+rVV10 at one k-point, without spin. A cell counts as relaxed if no force is over 0.15 eV/Å. A learned potential proposes how the ions follow a strain or a field, and directions in which it slides are pinned. That can leave one cell's modulus a fifth too high. The moduli are Voigt's averages, an upper bound. Neighbours are counted within 1.32 times the cation's usual distance to its three nearest anions, and their means are over the cations. The mean bond length averages each kind of bond's median. The formation energy is from the elements' crystals and molecules, whose runs had their own cutoff and k-meshes, with no correction. The electrons' responses are plain r²SCAN's. The spectrum is of independent electrons on a finer mesh, with the empty bands raised by HSE06's shift. Tauc's line is fitted where α is 30,000 to 200,000 per cm, and no gap is given where it ends well below the cells' lowest transitions. The index is at 633 nm, from ε∞ in a finite field, with that spectrum's dispersion.", "check_against_measurements": {"summary": "Against measurements on dense films and bulk glasses of oxides and oxynitrides, this method's mean error, and its root-mean-square error in a change, were: density 1% low and 5% (45 cases); Young's modulus 18% low and 21% (29 cases); index 1% high and 3% (34 cases); dielectric constant κ 3% low and 37% (76 cases); Tauc gap 13% low and 23% (31 cases, and 1 with no value). Over amorphous materials of all sorts, they were 1% high and 2% for 50 bond lengths, and 1% high and 13% for 53 coordination numbers. No formation energy or thermal conductivity was compared.", "properties": {"density": {"bar": "met", "least_change_taken_as_resolved": "12%"}, "Young's modulus": {"bar": "missed, with an error in a change of 21% (23% among films), against a bar of 11% and 64% for predicting no change", "least_change_taken_as_resolved": "26%"}, "refractive index": {"bar": "missed, with an error in a change of 4.1% among films, against a bar of 3.5% and 19% for predicting no change", "least_change_taken_as_resolved": "7%"}, "dielectric constant κ": {"bar": "missed, with an error in a change of 37% (45% among films), against a bar of 15% and 90% for predicting no change", "least_change_taken_as_resolved": "57%"}, "Tauc gap": {"bar": "missed, with an error in a change of 23%, against a bar of 9% and 39% for predicting no change", "least_change_taken_as_resolved": "26%"}, "mean bond length": {"bar": "missed, with an error in a change of 2.7% among films, against a bar of 2% and 22% for predicting no change", "least_change_taken_as_resolved": "4%"}, "mean coordination number": {"bar": "missed, with an error in a change of 13% (15% among films), against a bar of 10% and 69% for predicting no change", "least_change_taken_as_resolved": "17%"}}}, "atoms_in_the_cell": {"Hf": 3, "O": 66, "Ta": 18, "Y": 10}, "density_g_per_cm3": 7.196, "youngs_modulus_gpa": 100.494, "mean_coordination": 6.0, "mean_bond_length_angstrom": 2.098, "formation_energy_ev_per_atom": -3.363, "static_dielectric_constant": 19.698, "refractive_index": 2.051, "tauc_gap_ev": 4.787, "bulk_modulus_gpa": 79.282, "shear_modulus_gpa": 38.989, "electronic_dielectric_constant": 4.06, "hse06_gap_between_levels_at_gamma_ev": 4.444, "failures": [], "structure_from_the_learned_potential": {"cubic_cell_side_angstrom": 11.014, "positions_angstrom": {"Hf": [[6.503, 4.396, 4.964], [1.566, 9.986, 1.926], [10.049, 8.211, 10.425]], "O": [[9.574, 3.925, 7.09], [9.529, 1.559, 0.212], [10.933, 6.528, 10.981], [1.759, 7.128, 6.011], [4.59, 0.499, 8.67], [5.971, 9.492, 3.365], [7.188, 2.472, 1.369], [9.45, 6.169, 8.692], [4.773, 1.497, 2.414], [7.169, 5.437, 6.748], [1.182, 3.944, 6.424], [2.295, 2.008, 9.902], [9.22, 4.473, 1.131], [0.409, 5.923, 3.705], [10.677, 11.004, 8.226], [1.639, 3.094, 3.966], [3.244, 9.311, 1.073], [4.583, 10.324, 6.223], [3.011, 1.459, 5.023], [2.524, 6.368, 1.782], [8.222, 3.951, 9.586], [6.095, 6.936, 2.155], [8.008, 0.382, 8.867], [6.144, 9.288, 8.408], [9.598, 8.362, 3.756], [7.199, 7.878, 5.071], [2.296, 10.026, 7.396], [6.585, 0.096, 0.046], [10.676, 10.742, 2.41], [9.234, 9.484, 6.584], [5.04, 2.291, 10.866], [7.845, 0.122, 2.7], [0.267, 8.162, 8.705], [5.325, 6.025, 4.852], [8.245, 6.741, 11.004], [9.864, 1.327, 6.001], [3.386, 8.942, 9.47], [3.089, 10.811, 3.162], [10.2, 6.912, 6.148], [8.865, 9.677, 0.341], [3.501, 2.459, 7.324], [8.543, 4.457, 4.181], [0.908, 4.044, 1.5], [6.195, 8.611, 0.085], [11.011, 4.149, 9.69], [2.927, 5.112, 4.535], [3.526, 3.629, 2.234], [0.596, 9.123, 0.325], [7.33, 2.897, 6.069], [6.337, 2.647, 8.3], [3.705, 5.056, 6.929], [5.938, 4.781, 0.56], [1.392, 8.657, 3.402], [4.859, 3.242, 5.193], [0.543, 9.424, 5.586], [4.154, 4.199, 9.318], [1.751, 1.214, 1.659], [9.6, 2.306, 3.043], [2.297, 6.279, 8.981], [7.335, 0.185, 6.07], [4.29, 7.521, 7.321], [6.387, 3.955, 3.021], [6.201, 6.322, 9.152], [8.594, 8.682, 9.044], [4.301, 6.655, 10.639], [3.963, 8.07, 4.493]], "Ta": [[9.634, 5.205, 10.367], [1.838, 5.017, 2.748], [5.784, 7.663, 3.823], [3.92, 2.306, 9.204], [3.525, 6.594, 5.746], [2.923, 1.766, 3.048], [0.498, 9.553, 7.473], [7.811, 3.933, 7.658], [8.911, 0.234, 7.142], [6.306, 6.623, 0.049], [9.197, 0.177, 1.482], [0.061, 7.662, 4.527], [4.161, 6.002, 8.805], [7.218, 9.729, 9.902], [8.384, 3.543, 2.487], [2.873, 3.424, 5.709], [5.299, 3.27, 1.509], [4.269, 9.682, 8.079]], "Y": [[5.477, 1.42, 6.462], [10.371, 3.216, 5.109], [0.565, 2.5, 0.11], [2.295, 7.577, 10.908], [5.088, 10.352, 1.577], [8.035, 9.831, 4.412], [2.761, 9.939, 5.1], [7.293, 2.021, 10.223], [0.445, 5.691, 7.69], [8.276, 7.42, 7.156]]}}, "structure_relaxed_by_dft": {"cubic_cell_side_angstrom": 10.98, "positions_angstrom": {"Hf": [[6.508, 4.349, 5.004], [1.549, 9.98, 1.927], [10.03, 8.306, 10.44]], "O": [[9.565, 3.875, 7.098], [9.533, 1.58, 0.144], [10.884, 6.581, 10.917], [1.774, 7.128, 5.958], [4.679, 0.49, 8.618], [5.945, 9.435, 3.326], [7.177, 2.445, 1.358], [9.227, 6.011, 8.585], [4.745, 1.49, 2.449], [7.177, 5.487, 6.659], [1.203, 3.96, 6.438], [2.294, 1.855, 9.868], [9.186, 4.533, 1.172], [0.404, 5.864, 3.712], [10.65, 10.96, 8.17], [1.608, 3.096, 3.955], [3.234, 9.275, 1.097], [4.572, 10.315, 6.196], [2.924, 1.441, 5.019], [2.522, 6.357, 1.767], [8.253, 3.892, 9.653], [6.146, 6.871, 2.122], [7.942, 0.416, 8.776], [6.182, 9.192, 8.344], [9.548, 8.27, 3.719], [7.174, 7.867, 5.059], [2.294, 9.895, 7.382], [6.524, 0.11, 0.022], [10.581, 10.635, 2.455], [9.217, 9.485, 6.549], [4.992, 2.25, 10.871], [7.728, 0.118, 2.674], [0.217, 8.09, 8.671], [5.323, 5.978, 4.807], [8.218, 6.755, 10.94], [9.89, 1.317, 5.897], [3.436, 8.955, 9.478], [3.064, 10.776, 3.159], [10.176, 6.95, 6.168], [8.83, 9.787, 0.333], [3.481, 2.428, 7.315], [8.55, 4.363, 4.198], [0.895, 4.027, 1.481], [6.19, 8.578, 0.065], [0.019, 4.238, 9.659], [2.925, 5.079, 4.527], [3.494, 3.613, 2.239], [0.641, 9.187, 0.278], [7.329, 2.925, 6.185], [6.253, 2.809, 8.352], [3.774, 5.017, 6.909], [5.906, 4.742, 0.576], [1.38, 8.599, 3.365], [4.853, 3.19, 5.198], [0.535, 9.407, 5.526], [3.981, 4.166, 9.367], [1.683, 1.212, 1.67], [9.541, 2.186, 2.905], [2.302, 6.291, 8.934], [7.34, 0.199, 5.99], [4.284, 7.496, 7.302], [6.385, 3.9, 3.047], [6.192, 6.13, 9.11], [8.615, 8.691, 9.029], [4.322, 6.663, 10.589], [3.968, 8.028, 4.465]], "Ta": [[9.563, 5.246, 10.369], [1.838, 4.993, 2.727], [5.789, 7.616, 3.794], [3.917, 2.266, 9.196], [3.535, 6.562, 5.712], [2.874, 1.754, 3.046], [0.465, 9.474, 7.419], [7.824, 4.071, 7.736], [8.908, 0.284, 7.081], [6.264, 6.588, 0.062], [9.163, 0.334, 1.557], [0.066, 7.623, 4.507], [4.159, 5.934, 8.757], [7.209, 9.72, 9.879], [8.351, 3.527, 2.472], [2.873, 3.387, 5.709], [5.279, 3.236, 1.539], [4.299, 9.617, 8.036]], "Y": [[5.519, 1.419, 6.511], [10.386, 3.234, 5.111], [0.572, 2.525, 0.017], [2.303, 7.579, 10.864], [5.071, 10.34, 1.566], [8.039, 9.791, 4.362], [2.748, 9.886, 5.086], [7.244, 2.015, 10.167], [0.404, 5.683, 7.719], [8.196, 7.46, 7.153]]}}, "run_times": ["melt and quench on the learned potential PET-MAD-S 1.6 (with VASP's single points, to correct its pressure), 6 runs (97 to 101 atoms): 4,431 to 4,892 s each on 4 vCPUs (Intel Xeon).", "r²SCAN+rVV10 relaxation in VASP, 6 runs (97 to 101 atoms): 411 to 1,530 s each on 16 vCPUs (AMD EPYC, Intel Xeon).", "r²SCAN response to a field in VASP, 4 runs (97 to 101 atoms): 1,668 to 2,506 s each on 16 vCPUs (AMD EPYC).", "r²SCAN+rVV10 force constants in VASP, 4 runs (97 to 101 atoms): 524 to 927 s each on 16 vCPUs (AMD EPYC).", "r²SCAN+rVV10 elastic constants in VASP, 6 runs (97 to 101 atoms): 835 to 3,334 s each on 16 vCPUs (AMD EPYC, Intel Xeon).", "HSE06 levels in VASP, 4 runs (97 to 101 atoms): 295 to 432 s each on 16 vCPUs (AMD EPYC).", "r²SCAN optical spectrum in VASP, 4 runs (97 to 101 atoms): 516 to 1,090 s each on 16 vCPUs (AMD EPYC, Intel Xeon)."]}